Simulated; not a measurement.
{"formula": "Ta3Mo5", "space_group": "Immm", "property": "relaxed structure and formation energy", "method": {"name": "r²SCAN", "program": "dft", "known_error": "On alloys and other crystals with few anions or none in our tests, it missed measured formation enthalpies by 0.05 eV per atom and volumes by 1.5% on average. Its competing phases and elements may have used any of our builds. Put on one zero, their energies agreed within 0.13 meV per atom in nine of ten, but about one magnetic run in fifty ended in another state."}, "notes": ["A learned potential took the relaxation's first steps, and DFT finished it. No distortion of lower symmetry was looked for, except any that an order of spins or orbitals brings, so the crystal may be unstable against one.", "The values with spin–orbit coupling rest on a further run, with no atom moved. All the others leave it out.", "The hull is built from a list of measured and predicted phases of these elements, in the same method. Most of those were relaxed by a learned potential and then loosely by DFT, which in a few left the potential's cell as it was.", "In our tests the cohesive energies of 22 transition metals missed by 0.4 eV per atom on average, and a compound carries its elements' errors in proportion.", "The states at the Fermi level are averaged over about 0.1 eV.", "A label such as Ta1 counts that element's sites, in the structure's order.", "The formation energy is relative to bcc Ta and bcc Mo.", "Our list of phases has no other structure of this formula, so none was compared."], "values": {"formation_energy_eV_per_atom": -0.189, "energy_above_hull_meV_per_atom": 4, "cohesive_energy_eV_per_atom": 6.69, "band_gap_eV": 0.0, "states_at_fermi_level_per_eV_per_atom": 0.45, "unenhanced_sommerfeld_coefficient_mJ_per_K2_per_mol_of_atoms": 1.07, "density_g_per_cm3": 12.95, "volume_Å3_per_atom": 16.39, "magnetic_order": "none", "formation_energy_with_spin_orbit_eV_per_atom": -0.194, "band_gap_with_spin_orbit_eV": 0.0, "states_at_fermi_level_with_spin_orbit_per_eV_per_atom": 0.46, "dimensions_of_bonding": 3, "is_polar": false, "nearest_neighbours_Å": {"Mo–Mo": 2.68, "Ta–Mo": 2.77}, "neighbours": {"Ta1": "8 Mo (4 at 2.77 and 4 at 2.83 Å) and 6 Ta at 3.20 Å", "Ta2": "10 Mo (6 at 2.77, 2 at 2.82 and 2 at 3.17 Å) and 4 Ta at 3.20 Å", "Mo1": "8 Ta at 2.77 Å and 6 Mo (2 at 3.20 and 4 at 3.25 Å)", "Mo2": "10 Mo (6 at 2.68 to 2.77 and 4 at 3.19 to 3.20 Å) and 4 Ta (2 at 2.82 and 2 at 3.17 Å)", "Mo3": "8 Mo (2 at 2.68 and 6 at 3.19 to 3.25 Å) and 6 Ta (4 at 2.77 and 2 at 2.83 Å)"}, "lowest_mixture_of_other_formulas": [{"formula": "Ta2Mo3", "space_group": "I4/mmm", "share_of_atoms": 0.625, "formation_energy_eV_per_atom": -0.199, "structure_is_from": "Alexandria"}, {"formula": "TaMo2", "space_group": "I4/mmm", "share_of_atoms": 0.375, "formation_energy_eV_per_atom": -0.182, "structure_is_from": "OQMD"}], "energy_above_that_mixture_meV_per_atom": 4}, "structure": {"cell": {"a": 3.198, "b": 4.524, "c": 18.127}, "sites": [["Ta", "2a", 0, 0, 0], ["Ta", "4j", 0.5, 0, 0.3753], ["Mo", "2c", 0.5, 0.5, 0], ["Mo", "4i", 0, 0, 0.2474], ["Mo", "4j", 0.5, 0, 0.1287]], "relaxed_in": "r²SCAN", "before_relaxation": {"source": "a calculated one from the Alexandria database", "space_group": "Immm", "cell": {"a": 3.222, "b": 4.526, "c": 18.212}, "sites": [["Ta", "2a", 0, 0, 0], ["Ta", "4j", 0.5, 0, 0.3748], ["Mo", "2c", 0.5, 0.5, 0], ["Mo", "4i", 0, 0, 0.2479], ["Mo", "4j", 0.5, 0, 0.1282]]}}, "notes_on_the_results": {"notes": ["The relaxed crystal is itself among the listed phases, one from Alexandria.", "No lower state came from starting with parallel spins."]}, "run_times": {"relaxation_and_ground_state": ["The learned potential PET-MAD, first guess at the structure, which DFT may not use (8 atoms): 11 s on 4 vCPUs (AMD EPYC).", "r²SCAN single point, 5 runs (8 atoms): from 11 s (336 k-points, spin-polarised, light settings) to 30 s (640 k-points) on 4 vCPUs (Intel Xeon), summing to 79 s.", "r²SCAN relaxation, 2 runs (8 atoms): 32 s (336 k-points, 6 steps) and 56 s (640 k-points, 5 steps) on 4 vCPUs (Intel Xeon).", "r²SCAN single point with band energies (8 atoms, 400 k-points, bands at 297 k-points): 49 s on 4 vCPUs (Intel Xeon Platinum 8259CL).", "r²SCAN single point with density of states (8 atoms, 200 k-points, 1,600-point k-mesh for the density of states): 23 s on 4 vCPUs (Intel Xeon Platinum 8488C).", "r²SCAN+SOC single point with density of states (8 atoms, 200 k-points, 1,600-point k-mesh for the density of states): 3 s on one H100 GPU.", "Together these used 17 vCPU-minutes and 3 s of an H100."]}}